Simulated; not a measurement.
{"formula": "CaSn7", "space_group": "Fm-3m", "property": "orbital make-up of the electronic states", "method": {"name": "r²SCAN, with Löwdin's projections of the states", "program": "our DFT code", "known_error": "In our tests on 61 crystals, our DFT code and VASP agreed within 0.05 eV on a centre and 1 point on a share nine times in ten, but another choice of orbitals often changes a share by 10 to 60% of itself, and typically moves a centre by 0.1 eV, or by 0.3 for an early metal's d and 0.7 for a metal's p."}, "notes": ["Our DFT code projects the states on free atoms' orbitals, made orthogonal by Löwdin's method, and our own script averages over energy, so counts and shares are approximate.", "A shell's centre is the mean energy of the middle 80% of its filled states, over all its element's atoms, and its marks are the means around their 10% and 90% points. Its count includes its share of the bonds, so a formally empty shell has one too.", "Energies are from the Fermi level, and states are counted down to −17 eV. A shell may have gaps between its marks, so its centre is a mean and needn't be a level. Weight in a distant band can pull a mark far out, and the centre too.", "Densities of states are of both spins, and are converged to about 5%, except beside narrow peaks and in dips. Those at the Fermi level are averaged over about 0.1 eV, so beside a steep edge they take in its tail.", "The rest of the states lies in shells that aren't named, such as most elements' outer s, or in no orbital, as between the atoms. Most metals' empty p shells aren't projected on, so their neighbours' counts and shares take in part of that weight.", "The empty d shell of Ca is projected on for the shares, and not for the counts.", "The d shell of Ca is wide enough to take in part of the neighbours' states, so its weight at the Fermi level can be too high.", "These states are calculated without spin–orbit coupling, which would split Sn 5p.", "The remaining notes are on the crystal's structure and ground state.", "r²SCAN puts grey tin, the reference for Sn, about 0.1 eV per atom too far below white tin, the metal (against the real difference in Mehl et al., arXiv:2010.07168). So a metal's formation energy can be about 0.1 eV too high for each Sn atom, as our fit to measured intermetallics also finds, with a wide scatter. That changes its energy above the hull only where elemental Sn is a competing phase."], "structure": {"cell": {"a": 9.528}, "sites": [["Ca", "4a", 0, 0, 0], ["Sn", "4b", 0.5, 0.5, 0.5], ["Sn", "24d", 0, 0.25, 0.25]], "relaxed_in": "r²SCAN", "starting_structure": "a calculated one from the Alexandria database"}, "values": {"filled_shells": {"Sn 5s": {"electrons_per_atom": 1.7, "centre_eV": -6.68, "lower_mark_eV": -9.9, "upper_mark_eV": -2.0}, "Sn 5p": {"electrons_per_atom": 2.4, "centre_eV": -3.18, "lower_mark_eV": -8.3, "upper_mark_eV": -0.6}}, "states_at_the_fermi_level_per_eV_per_atom": 0.36, "mean_states_per_eV_per_atom_in_ranges_from_the_fermi_level": {"−1.5 to 0 eV": 0.46, "−0.3 to 0 eV": 0.34, "0 to 0.3 eV": 0.6, "0 to 1.5 eV": 0.54}, "shares_at_the_fermi_level_percent": {"Sn 5p": 74, "Sn 5s": 12, "Ca 3d": 9, "the rest": 4}, "states_at_the_fermi_level_per_eV_per_atom_of_its_element": {"Ca 3d": 0.26, "Sn 5s": 0.052, "Sn 5p": 0.31}}, "ground_state": {"method": "r²SCAN", "program": "our DFT code", "energy_above_hull_meV_per_atom": 175, "magnetic_order": "none"}, "notes_on_the_results": {"notes": ["Within 1.5 eV of the Fermi level the density of states, per eV and atom and averaged over about 0.1 eV, is highest (0.67) at +0.25 eV. Within 1.5 eV of the Fermi level it is lowest (0.34) at −0.10 eV."]}, "run_times": {"this_property": ["Our DFT code, r²SCAN single point with density of states, 2 runs (8 atoms, 7×7×7 k-mesh, 12×12×12 k-mesh for the density of states): 23 to 30 s each on 4 vCPUs (AMD EPYC).", "Of these, the runs added for the analysis of the shells (methods run: r²SCAN) used 2.0 vCPU-minutes.", "Of these, the runs added for the analysis of the Fermi level (methods run: r²SCAN) used 92 vCPU-seconds.", "A calculation may also rest on runs that weren't added for it."]}}